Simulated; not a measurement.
{"formula": "LuTaO4", "space_group": "P2/c", "property": "quasiparticle band gap", "method": {"name": "G₀W₀ from r²SCAN with the DFT code's correction for the incomplete basis and the self-energy's off-diagonal terms, without phonons or spin–orbit coupling, but for the values that name the coupling", "program": "The DFT code, with the basis correction and the off-diagonal terms from", "known_error": "In our tests on 3 compounds of Lu, G₀W₀ from r²SCAN with the basis correction and the self-energy's diagonal alone was 0.5 eV (8%) wider than the one measured band gap, of 5.79 eV. It lay from 0 to 0.12 eV below the 2 measured optical gaps, which excitons can lower, and differed from them by 4% in the median. Spin–orbit coupling was included in 2 of those tests. This record also has the off-diagonal terms, which usually narrow the gaps of Lu's oxides. With them and with spin–orbit coupling, in one compound of Lu, G₀W₀ from r²SCAN was 0.1 eV (1%) wider than the one measured band gap, of 5.79 eV."}, "notes": ["For the gap with spin–orbit coupling, each band edge is moved as the coupling moves it in r²SCAN.", "r²SCAN puts lutetium's filled 4f level too high, so the change that the coupling makes there may be far too large.", "Excitons absorb light below this gap: by some tens of meV in a covalent semiconductor, by up to several tenths of an eV in an oxide, and by 1 to 4 eV where molecular ions or separate groups, such as NO₂⁻ or VO₄³⁻, hold them.", "Coordinates of k are in the reciprocal axes of the conventional cell."], "structure": {"cell": {"a": 5.054, "b": 5.428, "c": 5.232, "beta": 96.04}, "sites": [["Lu", "2e", 0, 0.2309, 0.25], ["Ta", "2f", 0.5, 0.6967, 0.25], ["O", "4g", 0.2476, 0.0833, 0.595], ["O", "4g", 0.267, 0.4326, -0.0008]], "relaxed_in": "r²SCAN", "starting_structure": "a calculated one from the Materials Project"}, "values": {"band_gap_eV": 6.28, "gap_type": "indirect", "valence_top_at": "Γ", "conduction_bottom_at": "near k = (0.32, 0.5, 0.35)", "least_direct_gap_eV": 6.61, "least_direct_gap_at": "Γ", "numerical_error_eV": 0.25, "quasiparticle_weight_at_valence_top": 0.78, "quasiparticle_weight_at_conduction_bottom": 0.82, "gap_between_the_same_states_in_r²SCAN_eV": 4.64, "gap_between_the_same_states_with_bare_exchange_eV": 15.3, "band_gap_with_spin_orbit_eV": 6.17, "least_direct_gap_with_spin_orbit_eV": 6.47}, "ground_state": {"method": "r²SCAN", "program": "dft", "energy_above_hull_meV_per_atom": 0, "band_gap_eV": 4.64, "band_gap_with_spin_orbit_eV": 4.53, "magnetic_order": "none"}, "notes_on_the_results": {"notes": ["On 32 k-points, with the screening and the empty bands cut off at 100 eV, G₀W₀'s gap is an unconverged 6.07 eV between the two states that form the edges with the basis correction, but before the bands mix. Extrapolating the mesh, from 16 and 32 points, changes that by +0.01 eV. The DFT code's own correction for the incomplete basis, taken from two further runs on that finer mesh, one without it and one with it and with the program's own choice of bands and screening cutoff, changes it by +0.26 eV. The self-energy's off-diagonal terms, which let the bands mix, are from one more run on that mesh, and change the gap by −0.05 eV. An edge lies between the mesh's points, where the correction is interpolated. The numerical error is about ±0.25 eV, mostly from the basis. The basis's share of that error isn't measured for this crystal, but is taken as 40% of the correction, and at least 0.25 eV. That of the mixing isn't estimated, and is left out.", "Where r²SCAN mixes Lu's filled 4f levels into the valence top, the off-diagonal terms can undo part of that and raise the top, though no second code has checked by how much.", "The weights Z, the gaps between the same states and any remark on the bands' order are for the states before they mix.", "The compact f levels of Lu converge very slowly with the basis in GW, so where they form a band edge, the gap rests on the DFT code's correction for that basis, and may be off by a few tenths of an eV. Its accuracy isn't established for Lu, where the error may be larger.", "The quasiparticle equation is linearised, but for the off-diagonal terms' effect, which is the difference between its roots with and without them. The weights Z are from the runs without the basis correction.", "The DFT code gives the quasiparticle levels and their correction for the basis, and our own scripts extrapolate them in k-points and interpolate them onto a denser mesh of k-points."]}, "run_times": {"this_property": ["G₀W₀@r²SCAN quasiparticle energies with their ground state, 2 runs (12 atoms, 386 bands, 100 eV screening cutoff): 2.9 min (16 k-points) and 8.2 min (32 k-points) on 4 vCPUs (AMD EPYC).", "r²SCAN single point with band energies, 2 runs (12 atoms, 72 k-points): 10 s (bands at 10 k-points) and 15 s (bands at 3 k-points) on 4 vCPUs (Intel Xeon).", "G₀W₀@r²SCAN quasiparticle energies without the basis correction, with their ground state (12 atoms, 32 k-points, 386 bands, 100 eV screening cutoff): 65 s on 4 vCPUs (Intel Xeon).", "G₀W₀@r²SCAN quasiparticle energies with the basis correction, with their ground state (12 atoms, 32 k-points, 304 bands, 101 eV screening cutoff): 74 s on 4 vCPUs (Intel Xeon).", "G₀W₀@r²SCAN quasiparticle energies with the basis correction and off-diagonal terms, with their ground state (12 atoms, 32 k-points, 304 bands, 101 eV screening cutoff): 1.9 min on 4 vCPUs (Intel Xeon).", "r²SCAN+SOC single point with band energies (12 atoms, 72 k-points, with a search for the band edges): 81 s on 16 vCPUs (AMD EPYC).", "Together these used 84 vCPU-minutes."]}}